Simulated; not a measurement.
{"formula": "BaCoN3", "space_group": "C2/m", "property": "a calculation that gave no result", "of": {"calculation": "spin-polarised G₀W₀", "settings": {"start": "r²SCAN"}}, "method": {"name": "spin-polarised G₀W₀, for the crystal as relaxed in r²SCAN", "program": "VASP 6.6.1"}, "notes": ["The remaining notes are on the crystal's structure and ground state.", "r²SCAN can choose the wrong magnetic order, or give one to a crystal that really has none."], "caution": "The crystal's structure or ground state is in some doubt; see the notes after the results.", "structure": {"cell": {"a": 11.486, "b": 4.349, "c": 7.682, "beta": 100.87}, "sites": [["Ba", "4i", 0.1762, 0, 0.2788], ["Co", "4i", 0.4651, 0, 0.3585], ["N", "4i", 0.3541, 0, 0.993], ["N", "4i", 0.3803, 0, 0.533], ["N", "4i", 0.4032, 0, 0.1402]], "relaxed_in": "r²SCAN", "starting_structure": "a calculated one from the Open Quantum Materials Database"}, "ground_state": {"method": "r²SCAN", "program": "our DFT code", "energy_above_hull_meV_per_atom": 0, "magnetic_order": "antiferromagnetic"}, "notes_on_the_results": {"notes": ["In so large a cell the basis's effect is found with parallel spins, and with those r²SCAN+U settled in another state.", "The remaining notes are on the crystal's structure and ground state.", "Without a U, the gap in r²SCAN of a compound with moments on an open d shell can be several times too narrow."]}, "run_times": {"this_calculation": ["VASP, G₀W₀@r²SCAN quasiparticle energies with their ground state (10 atoms, 3 k-points, 464 bands, 100 eV screening cutoff, spin-polarised): 2.2 min on 16 vCPUs (AMD EPYC).", "VASP, G₀W₀@r²SCAN+U quasiparticle energies with ground states in r²SCAN and r²SCAN+U (10 atoms, 3 k-points, 464 bands, 100 eV screening cutoff, spin-polarised): 1.9 min on 16 vCPUs (Intel Xeon).", "Together these used 65 vCPU-minutes."]}}